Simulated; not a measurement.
{"fragment": "SiHF2", "formula": "SiHF2", "face": "Mo(110)", "about": "Part of a network of reactions for the thermal atomic layer deposition of Mo on itself. The slab was cut from the crystal at rev-vdW-DF2's lattice (a = 3.149 Å), and is 6.7 Å thick, with its lowest 50% of atoms held. In rev-vdW-DF2's tests of this slab with Cl, CO and an adatom, a finer k-mesh than the energies' moved an energy of adsorption by up to 0.03 eV (1.5%), a wider cell (where the site was the same) by 0.02 eV (0.8%), and more held layers by 0.02 eV (0.9%), where the percentages are of those energies' mean size. ", "method": "Plane-wave PAW DFT. rev-vdW-DF2 made the structures and vibrations, from starts that learned potentials proposed, and r²SCAN+rVV10, optB88-vdW and RPBE are single points on those structures. optB88-vdW is close kin to rev-vdW-DF2, so their agreement shows little, and RPBE has no dispersion, so it binds large fragments too weakly. A star marks what is adsorbed. Each fragment is alone in its cell on a clean face, where a film that grows is crowded and rough. Energies are electronic, with no zero-point energy unless they say so. The slab is Mo64, with its lowest 32 atoms held, in a cell of 1.12 nm² by 22.5 Å, with a dipole correction. Its k-mesh is 2×2 shifted for structures and 3×3 for energies, which are extrapolated from a Gaussian smearing of 0.2 eV. Each energy had a search for lower electronic states. rev-vdW-DF2's also tested for a magnet, and the other methods have spin only where it found one. Free molecules and solids were relaxed in rev-vdW-DF2 too, in cells and meshes of their own, and each method has one cutoff for them and the slab. Atoms count as bonded within 1.22 times the sum of their covalent radii plus 0.1 Å, and hollows of different stacking aren't told apart. Wavenumbers are with the slab held still, so by the reduced mass the stretch of a bond to one of its atoms is too low, by up to about half where that atom is much the lighter.", "search": "The learned potential PET-MAD relaxed 48 starts, which were made by docking it at random sites. It then tried 32 changes to the lowest. Another learned potential relaxed 96 more starts. DFT relaxed 5 of the proposed structures.", "known_errors": ["Against 9 binding energies of H, O and small molecules on Ru, Rh and Ir, derived from measurements, the mean absolute error was 0.33 eV (29% of the mean size) in rev-vdW-DF2, 0.49 (43%) in r²SCAN+rVV10, 0.33 (29%) in optB88-vdW and 0.29 (25%) in RPBE. In rev-vdW-DF2, all of them were too strong. RPBE's error is mostly that of NH₃ and two alkanes, which it binds too weakly or not at all. In rev-vdW-DF2, 7 differences between them of over 0.2 eV (0.61 on average) were 25% off, and 100% had the right sign. So rev-vdW-DF2 missed our pass mark (0.2 eV and 25%, with differences under 50% off and 85% right in sign). Trends between faces are barely tested. No measured case had a halogen, a precursor or a large ligand, or was on Mo or a compound.", "A random 75 early fragments were searched again, about three times as hard and from another seed. In rev-vdW-DF2 that found a state over 0.1 eV lower (3% of a mean formation energy) in 6 of them, by at most 0.8 eV. The larger ones among them had had about 50 to 65 starts on PET-MAD, where later ones have 112."], "first_starts_that_became_something_else_on_PET-MAD": {"SiF2* + H*": 4, "SiHF* + F*": 2, "SiF* + F* + H*": 2}, "formation_energy_eV": {"reaction": "2 HF(g) + SiH4(g) → SiHF2* + 2.5 H2(g)", "rev-vdW-DF2": -4.09, "r²SCAN+rVV10": -4.44, "optB88-vdW": -4.13, "RPBE": -3.3, "range": "1.14 eV, 29% of their mean size (0.35 eV without RPBE)", "signs": "agree"}, "in_rev-vdW-DF2": {"bonded": "Si to 3 Mo; H to 1 Mo; F to 1 Mo", "bonds_to_the_slab_Å": {"Si2–Mo(s)": [2.51, 2.57, 2.88], "H3–Mo(s)": [1.87], "F4–Mo(s)": [2.52]}, "own_bonds_Å": {"F1–Si2": 1.61, "Si2–H3": 1.68, "Si2–F4": 1.67}, "bader_charge_e": -0.56, "bader_charges_e": {"F1": -0.85, "Si2": 1.73, "H3": -0.57, "F4": -0.87}, "work_function_eV": {"clean": 4.84, "with_it": 5.18}, "d_band_centre_of_the_bonded_atoms_when_clean_eV": -0.21, "largest_move_of_a_slab_atom_Å": 0.06, "wavenumbers_cm-1": "62 94 100 157 191 255 350 499 680 847 1191 1442", "poses_and_their_eV_above_it_on_the_structures_mesh": [["Si to 3 Mo; H to 1 Mo; F to 1 Mo", 0.0], ["F to 1 Mo; Si to 3 Mo; H to 1 Mo", 0.0], ["Si to 4 Mo; H to 1 Mo; F to 1 Mo", 0.03], ["F to 1 Mo; Si to 4 Mo; H to 1 Mo", 0.03]], "structure_Å": "F1 0.00 0.00 3.52; Si2 0.69 0.09 2.08; H3 1.06 -1.54 1.87; F4 2.23 0.60 2.50; Mo(s) 0.63 -1.49 0.05; Mo(s) -0.33 1.13 0.04; Mo(s) 2.45 1.11 0.04"}, "run_times": ["a search for a fragment's poses with the learned potential PET-MAD (68 atoms): 154 s on 16 vCPUs (AMD EPYC).", "relaxations with a learned potential, and not DFT (68 atoms): 13 s on one shared H100.", "rev-vdW-DF2 relaxation of a slab, 6 runs (64 to 68 atoms): 29 to 103 s each on 16 vCPUs (AMD EPYC).", "rev-vdW-DF2 single point on a slab, with a search for lower electronic states, 4 runs (64 to 68 atoms): 19 to 246 s each on 16 vCPUs (AMD EPYC).", "r²SCAN+rVV10 single point on a slab, with a search for lower electronic states, 2 runs (64 to 68 atoms): 107 to 123 s each on 16 vCPUs (AMD EPYC).", "optB88-vdW single point on a slab, with a search for lower electronic states, 2 runs (64 to 68 atoms): 37 to 40 s each on 16 vCPUs (AMD EPYC).", "RPBE single point on a slab, with a search for lower electronic states, 2 runs (64 to 68 atoms): 32 to 35 s each on 16 vCPUs (AMD EPYC).", "rev-vdW-DF2 force constants of an adsorbate by finite differences in the DFT code (68 atoms): 304 s on 16 vCPUs (AMD EPYC)."]}